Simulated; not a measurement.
{"formula": "NaPdIO6", "space_group": "P312", "property": "spin–orbit splittings at the band edges", "method": {"name": "r²SCAN with spin–orbit coupling", "program": "dft", "known_error": "In our tests on 11 semiconductors with no atom heavier than tellurium, r²SCAN's split-off energies were typically 5% under the measured ones (in Carrier and Wei, arXiv:cond-mat/0403409), while its gaps are usually too narrow, and its spin splittings have had only one test against measurement (Sakano et al., arXiv:1205.3005)."}, "notes": ["The bands, and so the gap, were made self-consistent with spin–orbit coupling, with no atom moved.", "Coordinates of k are in the reciprocal axes of the conventional cell.", "The remaining notes are on the crystal's structure and ground state.", "In our tests on compounds of Rh, Ir, Pd, Pt or Au with oxygen or a halogen, the gap in r²SCAN was typically 30 to 50% narrower than HSE06's, which may itself be too wide."], "values": {"r²SCAN_gap_without_the_coupling_eV": 2.05, "r²SCAN_gap_with_the_coupling_eV": 2.01, "valence_top_at": "near k = (0.33, 0.33, 0.02)", "conduction_bottom_at": "near k = (0.67, −0.33, 0.38)", "valence_spin_splitting_meV": 86, "conduction_spin_splitting_meV": 9}, "structure": {"cell": {"a": 5.129, "c": 5.129}, "sites": [["Na", "1a", 0, 0, 0], ["Pd", "1d", "1/3", "2/3", 0.5], ["I", "1f", "2/3", "1/3", 0.5], ["O", "6l", 0.3742, 0.0149, 0.7077]], "relaxed_in": "r²SCAN", "starting_structure": "a calculated one from the Open Quantum Materials Database"}, "ground_state": {"method": "r²SCAN", "program": "dft", "energy_above_hull_meV_per_atom": 0, "magnetic_order": "none"}, "notes_on_the_results": {"notes": ["Without the coupling, neither edge is a threefold level that lies clear of the other bands, so no split-off energy is given.", "Spins at the valence edge: the band's two branches lie 86 meV apart, with their spins along [0 0 1]. The edge is a valley away from the k-points at which time reversal makes them meet, so it has no linear coefficient. Of such points the band comes nearest to the edge at M, 86 meV lower, near which its branches part by 2αk, with α of 0.19 eV Å along [0 1 0] and next to nothing across it.", "Spins at the conduction edge: the band's two branches lie 8.5 meV apart. The edge is a valley away from the k-points at which time reversal makes them meet, so it has no linear coefficient. Of such points the band comes nearest to the edge at L, 148 meV higher, near which its branches part by 2αk, with α of 0.08 eV Å roughly along [0 1 0] and next to nothing across it."]}, "run_times": {"this_property": ["r²SCAN+SOC single point with band energies (9 atoms, 96 k-points, with a search for the band edges over many further k-points): 8 s on 16 vCPUs (AMD EPYC)."]}}